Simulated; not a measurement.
{"formula": "Cu2ZnSiTeSe3", "space_group": "Cm", "property": "band gap under pressure", "method": {"name": "r²SCAN, from cells of slightly less and more volume with the shape and atoms relaxed, at 0 K", "program": "dft", "known_error": "In our tests of r²SCAN on nine mostly stiff crystals without moments, the gap's dE/d ln V was on average 1.0 eV from the measured one and its dE/dP 7 meV per GPa, though a soft crystal's error per GPa can be many times that."}, "notes": ["The slopes leave out spin–orbit coupling, which can change them.", "The remaining notes are on the crystal's structure and ground state.", "r²SCAN puts Cu's and Ag's filled d levels too high, so such a compound's gap is typically 0.6 to 1.1 eV too narrow, and can close."], "values": {"gap_slope_with_pressure_meV_per_GPa": 55.4, "gap_slope_with_log_volume_eV": -3.7, "least_direct_gap_slope_with_log_volume_eV": -3.7, "hydrostatic_bulk_modulus_GPa": 66.9}, "structure": {"cell": {"a": 8.013, "b": 7.932, "c": 6.888, "beta": 124.97}, "sites": [["Cu", "4b", 0, 0.2351, 0], ["Zn", "2a", 0.4957, 0, 0.4789], ["Si", "2a", 0.9779, 0, 0.4797], ["Te", "2a", 0.3614, 0, 0.7488], ["Se", "2a", 0.873, 0, 0.7303], ["Se", "4b", 0.3649, 0.264, 0.2343]], "relaxed_in": "r²SCAN", "starting_structure": "a calculated one from the Open Quantum Materials Database"}, "ground_state": {"method": "r²SCAN", "program": "dft", "energy_above_hull_meV_per_atom": 30, "band_gap_eV": 0.67, "band_gap_with_spin_orbit_eV": 0.63, "magnetic_order": "none"}, "notes_on_the_results": {"notes": ["With 2% less and more volume (steps of 0.02 in ln V), and the shape and atoms relaxed, the pressure changes by +1.40 and −1.27 GPa, which is a bulk modulus of 66.9 GPa. Each 1% of volume changes a by 0.32%, b by 0.36% and c by 0.32%, and the angles too.", "The r²SCAN gap changes by +75 meV when squeezed and by −73 meV when stretched, so dE/d ln V is −3.70 eV and dE/dP is 55.4 meV per GPa.", "The gap stays direct, so the least direct gap has nearly the same slope."]}, "run_times": {"this_property": ["r²SCAN relaxation in a fixed cell, 7 runs (8 atoms, 245 k-points): from 13 s (2 steps) to 31 s (6 steps) on 16 vCPUs (AMD EPYC), summing to 2.6 min.", "r²SCAN single point with band energies, 3 runs (8 atoms, 128 k-points): from 17 s (bands at 73 k-points) to 26 s (bands at 67 k-points) on 4 vCPUs (AMD EPYC), summing to 68 s.", "Together these used 46 vCPU-minutes."]}}